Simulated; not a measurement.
{"formula": "InO", "space_group": "I4/mmm", "property": "point defect", "of": {"defect": "S on O's site"}, "method": {"name": "r²SCAN supercell at one k-point, searched from several starting structures in PBEsol, relaxed in VASP, given its energies by single points in our DFT code, corrected for its size, and set against HSE06's band edges", "program": "VASP 6.6.1 for the supercells' structures, with our DFT code for their energies, our DFT code for the band edges and the permittivity, and pydefect 0.10.1 for the correction", "known_error": "This sort of defect wasn't checked systematically, but donors' levels deeper than 0.1 eV were 0.4 eV from measured ones on average, and anion vacancies' 0.6 eV; formation energies were 0.5 eV off for Schottky and Frenkel pairs, nearly all in halides, and a like calculation of neutral oxygen vacancies was 0.8 eV off. All those tests but the oxygen vacancies' had VASP's energies for the supercells, and not our DFT code's. The cells weren't relaxed again in our DFT code, which would usually change the energies only slightly."}, "notes": ["Charges from +2 to −2 were calculated, in a supercell of 48 atoms whose images lie 9.6 Å apart. There, at one mean-value k-point, away from Γ, VASP relaxed 14 defect structures with PBEsol, and then, with r²SCAN, the best at each charge that the defect held. A relaxation stops, often at its first step in the second functional, once it is predicted to gain under 4 meV more in the first or 8 meV in the second, and that gain is counted. One that runs out of steps may have up to 50 meV left. The size correction (after Kumagai and Oba) uses a static permittivity of 9.4 to 11.8 by axis.", "O₂ is taken as no richer than at 1000 K and 1 bar, and all else is at 0 K.", "The remaining notes are on the crystal's structure and ground state.", "The gap of an oxide of Zn, Cd, In or tetravalent Sn in r²SCAN is often half the real one."], "caution": "Some of these results are doubtful; see the notes after them.", "values": {"host_band_gap_eV": 1.64, "stable_charges": [2, 0], "transition_levels": [{"charges": "+2/0", "above_valence_band_eV": 0.61, "below_conduction_band_eV": 1.03}], "formation_energy_with_fermi_level_at_valence_band_top_eV": {"+2": null, "+1": 1.65, "0": 1.58}, "formation_energy_with_fermi_level_in_mid_gap_eV": 1.58, "growth_for_these_energies": {"favours_the_defect": "most", "chemical_potentials_from_elements_at_0_K_eV": {"S": -1.38, "O": -3.06}, "in_equilibrium_with": ["solid InS from the Materials Project"]}}, "structure": {"cell": {"a": 3.914, "c": 9.507}, "sites": [["In", "4e", 0, 0, 0.1458], ["O", "4d", 0, 0.5, 0.25]], "relaxed_in": "r²SCAN", "starting_structure": "a calculated one from the Alexandria database"}, "ground_state": {"method": "r²SCAN", "program": "our DFT code", "energy_above_hull_meV_per_atom": 0, "magnetic_order": "none"}, "notes_on_the_results": {"notes": ["Aligned by the mean electrostatic potential, HSE06's valence-band top lies 0.35 eV below r²SCAN's, and its conduction-band bottom 0.20 eV above r²SCAN's, whose gap is 1.08 eV with the supercell's settings. Unless it is said below, a deep level stays put while those edges move, so its depth changes by that edge's shift.", "The formation energies and levels are from single points in our DFT code with r²SCAN, at the same k-point, on the structures that VASP relaxed: the perfect cell's and the defect's at charges of +2, +1 and 0. The elements' energies are our DFT code's too, as the chemical potentials are. The structures, the spins and the orbitals that decide which states count are VASP's. So are r²SCAN's own gap and band edges above.", "The level (+2/0) takes more than one electron at once (negative U), and there the charge +1 lies 0.68 eV higher.", "At a charge of 0, it has 4 In at 2.45 Å and 4 O at 2.88 Å, where O had 4 In at 2.19 Å and 4 O at 2.77 Å. At a charge of +2, it has 2 In at 2.32 to 2.42 Å, where O had 4 In at 2.19 Å (of which 3 In are now 2.89 to 4.11 Å away), and lies 2.3 Å off the site.", "At a charge of +2 it has moved so far that it is really an interstitial beside a vacancy. An electron that might trap itself beside it wasn't sought. Only the nearest neighbours are listed, so longer bonds may be left out.", "With two or more holes, this defect may have a lower structure than the search found, since the atoms around it can then bond or move in more ways than were tried. So the values that this is likeliest to change aren't given, and the others are for the structures that were found."]}, "run_times": {"this_property": ["Our DFT code, r²SCAN single point, 5 runs: from 2 s (4 atoms, 128 k-points) to 91 s (48 atoms, 1 k-point, spin-polarised, charged cell) on 4 vCPUs, summing to 3.9 min.", "Our DFT code, HSE06 single point with band energies (4 atoms, 243 k-points, bands at 1 k-point): 8 s on 16 vCPUs (AMD EPYC 9R45).", "Our DFT code, r²SCAN single point with band energies (4 atoms, 243 k-points, bands at 4 k-points): 3 s on 4 vCPUs (Intel Xeon 6975P-C).", "Our DFT code, r²SCAN DFPT Γ-point phonons, permittivity and Born charges with their ground state (4 atoms, 288 k-points, further k-points of its own for the field's response): 31 s on 4 vCPUs (Intel Xeon 6975P-C).", "pydefect, finite-size charge corrections, 23 runs: 2 to 7 s each on 4 vCPUs, summing to 82 s.", "Its runs, timed or not, include those on the perfect crystal, and any on an element, but not those behind its hull of competing phases."]}}